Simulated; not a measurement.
{"series": "A molecule breaks one of a surface atom's bonds (the etchant: HCl; the proton's relay: none; the surface: α-cristobalite SiO₂(101) with 4.9 single silanols per nm²; the site: 1; the bond: to *CH₂ (a back bond); the atom's bonds to the solid: 1; the added atom: Si through CH₂)", "what_changes": "the atom's end groups", "about": "These values are gathered from the members' own records, and the series may have further members that aren't given here. A pair of members is compared in the methods that have both. The methods disagree on it if two put it in opposite orders, each by more than any stated margin, and it's otherwise too close to tell if one is within that margin. Signs are counted likewise. A percentage is null where the mean size is within the margin. Agreement between methods doesn't show that they're right.", "quantities": [{"quantity": "the barrier from the lowest earlier minimum on the surface to the saddle, in eV", "methods_and_checks": ["Plane-wave PAW DFT on slabs in VASP 6.6.1, with no zero-point terms. A learned potential proposed the structures, r²SCAN+rVV10 converged them, and any other method is a single point on those. Where 17 saddles from the same search were set against experiments, mostly for small molecules on silicon and metals, r²SCAN+rVV10's energy from the gas was off by 0.38 eV on average (70% of their mean size), and too low in 16. Against seven measured activation energies of eliminations from silanes, halodisilanes and germanes in the gas, r²SCAN+rVV10 with zero-point terms was off by 0.18 eV on average (8%), and missed our mark on the changes between like reactions (0.28 eV off, or about 100% of their mean size). On those molecules ωB97M-V (7%) and CCSD(T) (5%) met our marks. The highest step of one atom's removal didn't predict the measured activation energies of eight whole etches of Si and SiO₂, and missed our mark. Three of those, all by halogens or their atoms, had a stage for which no path to a stable product was found, and the other five were off by 0.8 eV on average (about 80%). These checks, and any counts of repeated searches, are from calculations in our DFT code, another code. The quickest 26 of 28 steps that were searched afresh in both codes had the same sort of outcome, though in one a search found only a part of the path. Their r²SCAN+rVV10 barriers and other energies differed by a mean 0.018 eV (under 2%), and by at most 0.05 eV but for two reaction energies (0.13 and 0.28 eV), whose searches probably found different products. The other 2 weren't compared. RPBE has no dispersion term, so can put a state that dispersion binds, as it does a large adsorbed molecule, far too high. The methods' agreement is therefore also counted without it. A value “on a cluster” is a hybrid's on the slab, corrected to the named method on a cluster that is cut from it, and so isn't independent of that hybrid's."], "members": [{"member": "(CH₃)₃", "r²SCAN+rVV10": 1.13, "HSE06-D3(BJ)": 1.23, "rev-vdW-DF2": 1.07, "RPBE": 1.3}, {"member": "F(CH₃)₂", "r²SCAN+rVV10": 1.79, "HSE06-D3(BJ)": 1.89, "rev-vdW-DF2": 1.76, "RPBE": 1.96}, {"member": "F₂(CH₃)", "r²SCAN+rVV10": 1.76, "CCSD(T) on a cluster": 2.06, "HSE06-D3(BJ)": 1.86, "rev-vdW-DF2": 1.74, "RPBE": 1.91, "ωB97M-V on a cluster": 1.92}, {"member": "F₃", "r²SCAN+rVV10": 2.03, "CCSD(T) on a cluster": 2.44, "HSE06-D3(BJ)": 2.18, "rev-vdW-DF2": 2.05, "RPBE": 2.25, "ωB97M-V on a cluster": 2.31}], "agreement": {"margin": 0.03, "all methods but RPBE and CCSD(T) on a cluster and ωB97M-V on a cluster": {"on_each_member's_sign": {"agree": 4, "disagree": 0}, "on_each_pair's_order": {"agree": 5, "disagree": 0, "too_close_to_tell": 1}}, "all methods": {"on_each_member's_sign": {"agree": 4, "disagree": 0}, "on_each_pair's_order": {"agree": 5, "disagree": 0, "too_close_to_tell": 1}}, "HSE06-D3(BJ) against r²SCAN+rVV10": {"on_each_member's_sign": {"agree": 4, "disagree": 0}, "on_each_pair's_order": {"agree": 5, "disagree": 0, "too_close_to_tell": 1}, "mean_difference": 0.113, "mean_absolute_difference_as_percent_of_the_mean_size": 6.7, "mean_absolute_difference_in_changes_between_members_as_percent_of_their_mean_size": 5.5}, "rev-vdW-DF2 against r²SCAN+rVV10": {"on_each_member's_sign": {"agree": 4, "disagree": 0}, "on_each_pair's_order": {"agree": 5, "disagree": 0, "too_close_to_tell": 1}, "mean_difference": -0.0225, "mean_absolute_difference_as_percent_of_the_mean_size": 1.9, "mean_absolute_difference_in_changes_between_members_as_percent_of_their_mean_size": 9.2}, "RPBE against r²SCAN+rVV10": {"on_each_member's_sign": {"agree": 4, "disagree": 0}, "on_each_pair's_order": {"agree": 5, "disagree": 0, "too_close_to_tell": 1}, "mean_difference": 0.178, "mean_absolute_difference_as_percent_of_the_mean_size": 10.6, "mean_absolute_difference_in_changes_between_members_as_percent_of_their_mean_size": 7.7}, "CCSD(T) on a cluster against r²SCAN+rVV10": {"on_each_member's_sign": {"agree": 2, "disagree": 0}, "on_each_pair's_order": {"agree": 1, "disagree": 0}, "mean_difference": 0.355, "mean_absolute_difference_as_percent_of_the_mean_size": 18.7, "mean_absolute_difference_in_changes_between_members_as_percent_of_their_mean_size": 40.7}, "ωB97M-V on a cluster against r²SCAN+rVV10": {"on_each_member's_sign": {"agree": 2, "disagree": 0}, "on_each_pair's_order": {"agree": 1, "disagree": 0}, "mean_difference": 0.22, "mean_absolute_difference_as_percent_of_the_mean_size": 11.6, "mean_absolute_difference_in_changes_between_members_as_percent_of_their_mean_size": 44.4}}}, {"quantity": "the largest rise on the whole way from the reactants to the products, any desorption included, in eV", "methods_and_checks": ["Plane-wave PAW DFT on slabs in VASP 6.6.1, with no zero-point terms. A learned potential proposed the structures, r²SCAN+rVV10 converged them, and any other method is a single point on those. Where 17 saddles from the same search were set against experiments, mostly for small molecules on silicon and metals, r²SCAN+rVV10's energy from the gas was off by 0.38 eV on average (70% of their mean size), and too low in 16. Against seven measured activation energies of eliminations from silanes, halodisilanes and germanes in the gas, r²SCAN+rVV10 with zero-point terms was off by 0.18 eV on average (8%), and missed our mark on the changes between like reactions (0.28 eV off, or about 100% of their mean size). On those molecules ωB97M-V (7%) and CCSD(T) (5%) met our marks. The highest step of one atom's removal didn't predict the measured activation energies of eight whole etches of Si and SiO₂, and missed our mark. Three of those, all by halogens or their atoms, had a stage for which no path to a stable product was found, and the other five were off by 0.8 eV on average (about 80%). These checks, and any counts of repeated searches, are from calculations in our DFT code, another code. The quickest 26 of 28 steps that were searched afresh in both codes had the same sort of outcome, though in one a search found only a part of the path. Their r²SCAN+rVV10 barriers and other energies differed by a mean 0.018 eV (under 2%), and by at most 0.05 eV but for two reaction energies (0.13 and 0.28 eV), whose searches probably found different products. The other 2 weren't compared. RPBE has no dispersion term, so can put a state that dispersion binds, as it does a large adsorbed molecule, far too high. The methods' agreement is therefore also counted without it. A value “on a cluster” is a hybrid's on the slab, corrected to the named method on a cluster that is cut from it, and so isn't independent of that hybrid's."], "members": [{"member": "(CH₃)₃", "r²SCAN+rVV10": 1.13, "HSE06-D3(BJ)": 1.23, "rev-vdW-DF2": 1.07, "RPBE": 1.3}, {"member": "F(CH₃)₂", "r²SCAN+rVV10": 1.79, "HSE06-D3(BJ)": 1.89, "rev-vdW-DF2": 1.76, "RPBE": 1.96}, {"member": "F₂(CH₃)", "r²SCAN+rVV10": 1.76, "CCSD(T) on a cluster": 2.06, "HSE06-D3(BJ)": 1.86, "rev-vdW-DF2": 1.74, "RPBE": 1.91, "ωB97M-V on a cluster": 1.92}, {"member": "F₃", "r²SCAN+rVV10": 2.03, "CCSD(T) on a cluster": 2.44, "HSE06-D3(BJ)": 2.18, "rev-vdW-DF2": 2.05, "RPBE": 2.25, "ωB97M-V on a cluster": 2.31}], "agreement": {"margin": 0.03, "all methods but RPBE and CCSD(T) on a cluster and ωB97M-V on a cluster": {"on_each_member's_sign": {"agree": 4, "disagree": 0}, "on_each_pair's_order": {"agree": 5, "disagree": 0, "too_close_to_tell": 1}}, "all methods": {"on_each_member's_sign": {"agree": 4, "disagree": 0}, "on_each_pair's_order": {"agree": 5, "disagree": 0, "too_close_to_tell": 1}}, "HSE06-D3(BJ) against r²SCAN+rVV10": {"on_each_member's_sign": {"agree": 4, "disagree": 0}, "on_each_pair's_order": {"agree": 5, "disagree": 0, "too_close_to_tell": 1}, "mean_difference": 0.113, "mean_absolute_difference_as_percent_of_the_mean_size": 6.7, "mean_absolute_difference_in_changes_between_members_as_percent_of_their_mean_size": 5.5}, "rev-vdW-DF2 against r²SCAN+rVV10": {"on_each_member's_sign": {"agree": 4, "disagree": 0}, "on_each_pair's_order": {"agree": 5, "disagree": 0, "too_close_to_tell": 1}, "mean_difference": -0.0225, "mean_absolute_difference_as_percent_of_the_mean_size": 1.9, "mean_absolute_difference_in_changes_between_members_as_percent_of_their_mean_size": 9.2}, "RPBE against r²SCAN+rVV10": {"on_each_member's_sign": {"agree": 4, "disagree": 0}, "on_each_pair's_order": {"agree": 5, "disagree": 0, "too_close_to_tell": 1}, "mean_difference": 0.178, "mean_absolute_difference_as_percent_of_the_mean_size": 10.6, "mean_absolute_difference_in_changes_between_members_as_percent_of_their_mean_size": 7.7}, "CCSD(T) on a cluster against r²SCAN+rVV10": {"on_each_member's_sign": {"agree": 2, "disagree": 0}, "on_each_pair's_order": {"agree": 1, "disagree": 0}, "mean_difference": 0.355, "mean_absolute_difference_as_percent_of_the_mean_size": 18.7, "mean_absolute_difference_in_changes_between_members_as_percent_of_their_mean_size": 40.7}, "ωB97M-V on a cluster against r²SCAN+rVV10": {"on_each_member's_sign": {"agree": 2, "disagree": 0}, "on_each_pair's_order": {"agree": 1, "disagree": 0}, "mean_difference": 0.22, "mean_absolute_difference_as_percent_of_the_mean_size": 11.6, "mean_absolute_difference_in_changes_between_members_as_percent_of_their_mean_size": 44.4}}}, {"quantity": "the saddle's energy from the gas, in eV", "methods_and_checks": ["Plane-wave PAW DFT on slabs in VASP 6.6.1, with no zero-point terms. A learned potential proposed the structures, r²SCAN+rVV10 converged them, and any other method is a single point on those. Where 17 saddles from the same search were set against experiments, mostly for small molecules on silicon and metals, r²SCAN+rVV10's energy from the gas was off by 0.38 eV on average (70% of their mean size), and too low in 16. Against seven measured activation energies of eliminations from silanes, halodisilanes and germanes in the gas, r²SCAN+rVV10 with zero-point terms was off by 0.18 eV on average (8%), and missed our mark on the changes between like reactions (0.28 eV off, or about 100% of their mean size). On those molecules ωB97M-V (7%) and CCSD(T) (5%) met our marks. The highest step of one atom's removal didn't predict the measured activation energies of eight whole etches of Si and SiO₂, and missed our mark. Three of those, all by halogens or their atoms, had a stage for which no path to a stable product was found, and the other five were off by 0.8 eV on average (about 80%). These checks, and any counts of repeated searches, are from calculations in our DFT code, another code. The quickest 26 of 28 steps that were searched afresh in both codes had the same sort of outcome, though in one a search found only a part of the path. Their r²SCAN+rVV10 barriers and other energies differed by a mean 0.018 eV (under 2%), and by at most 0.05 eV but for two reaction energies (0.13 and 0.28 eV), whose searches probably found different products. The other 2 weren't compared. RPBE has no dispersion term, so can put a state that dispersion binds, as it does a large adsorbed molecule, far too high. The methods' agreement is therefore also counted without it. A value “on a cluster” is a hybrid's on the slab, corrected to the named method on a cluster that is cut from it, and so isn't independent of that hybrid's."], "members": [{"member": "(CH₃)₃", "r²SCAN+rVV10": 0.61, "CCSD(T) on a cluster": 0.89, "HSE06-D3(BJ)": 0.72, "rev-vdW-DF2": 0.59, "RPBE": 1.14, "ωB97M-V on a cluster": 0.78}, {"member": "F(CH₃)₂", "r²SCAN+rVV10": 1.32, "CCSD(T) on a cluster": 1.66, "HSE06-D3(BJ)": 1.41, "rev-vdW-DF2": 1.3, "RPBE": 1.74, "ωB97M-V on a cluster": 1.54}, {"member": "F₂(CH₃)", "r²SCAN+rVV10": 1.29, "CCSD(T) on a cluster": 1.61, "HSE06-D3(BJ)": 1.4, "rev-vdW-DF2": 1.3, "RPBE": 1.82, "ωB97M-V on a cluster": 1.47}, {"member": "F₃", "r²SCAN+rVV10": 1.59, "CCSD(T) on a cluster": 1.99, "HSE06-D3(BJ)": 1.71, "rev-vdW-DF2": 1.62, "RPBE": 2.09, "ωB97M-V on a cluster": 1.86}], "agreement": {"margin": 0.03, "all methods but CCSD(T) on a cluster and RPBE and ωB97M-V on a cluster": {"on_each_member's_sign": {"agree": 4, "disagree": 0}, "on_each_pair's_order": {"agree": 5, "disagree": 0, "too_close_to_tell": 1}}, "all methods": {"on_each_member's_sign": {"agree": 4, "disagree": 0}, "on_each_pair's_order": {"agree": 5, "disagree": 1}}, "HSE06-D3(BJ) against r²SCAN+rVV10": {"on_each_member's_sign": {"agree": 4, "disagree": 0}, "on_each_pair's_order": {"agree": 5, "disagree": 0, "too_close_to_tell": 1}, "mean_difference": 0.107, "mean_absolute_difference_as_percent_of_the_mean_size": 8.9, "mean_absolute_difference_in_changes_between_members_as_percent_of_their_mean_size": 3.0}, "rev-vdW-DF2 against r²SCAN+rVV10": {"on_each_member's_sign": {"agree": 4, "disagree": 0}, "on_each_pair's_order": {"agree": 5, "disagree": 0, "too_close_to_tell": 1}, "mean_difference": 0.0, "mean_absolute_difference_as_percent_of_the_mean_size": 1.7, "mean_absolute_difference_in_changes_between_members_as_percent_of_their_mean_size": 6.1}, "CCSD(T) on a cluster against r²SCAN+rVV10": {"on_each_member's_sign": {"agree": 4, "disagree": 0}, "on_each_pair's_order": {"agree": 5, "disagree": 0, "too_close_to_tell": 1}, "mean_difference": 0.335, "mean_absolute_difference_as_percent_of_the_mean_size": 27.9, "mean_absolute_difference_in_changes_between_members_as_percent_of_their_mean_size": 12.8}, "RPBE against r²SCAN+rVV10": {"on_each_member's_sign": {"agree": 4, "disagree": 0}, "on_each_pair's_order": {"agree": 5, "disagree": 0, "too_close_to_tell": 1}, "mean_difference": 0.495, "mean_absolute_difference_as_percent_of_the_mean_size": 41.2, "mean_absolute_difference_in_changes_between_members_as_percent_of_their_mean_size": 12.1}, "ωB97M-V on a cluster against r²SCAN+rVV10": {"on_each_member's_sign": {"agree": 4, "disagree": 0}, "on_each_pair's_order": {"agree": 5, "disagree": 0, "too_close_to_tell": 1}, "mean_difference": 0.21, "mean_absolute_difference_as_percent_of_the_mean_size": 17.5, "mean_absolute_difference_in_changes_between_members_as_percent_of_their_mean_size": 11.4}}}, {"quantity": "the adsorption energy, in eV", "methods_and_checks": ["Plane-wave PAW DFT on slabs in VASP 6.6.1, with no zero-point terms. A learned potential proposed the structures, r²SCAN+rVV10 converged them, and any other method is a single point on those. Where 17 saddles from the same search were set against experiments, mostly for small molecules on silicon and metals, r²SCAN+rVV10's energy from the gas was off by 0.38 eV on average (70% of their mean size), and too low in 16. Against seven measured activation energies of eliminations from silanes, halodisilanes and germanes in the gas, r²SCAN+rVV10 with zero-point terms was off by 0.18 eV on average (8%), and missed our mark on the changes between like reactions (0.28 eV off, or about 100% of their mean size). On those molecules ωB97M-V (7%) and CCSD(T) (5%) met our marks. The highest step of one atom's removal didn't predict the measured activation energies of eight whole etches of Si and SiO₂, and missed our mark. Three of those, all by halogens or their atoms, had a stage for which no path to a stable product was found, and the other five were off by 0.8 eV on average (about 80%). These checks, and any counts of repeated searches, are from calculations in our DFT code, another code. The quickest 26 of 28 steps that were searched afresh in both codes had the same sort of outcome, though in one a search found only a part of the path. Their r²SCAN+rVV10 barriers and other energies differed by a mean 0.018 eV (under 2%), and by at most 0.05 eV but for two reaction energies (0.13 and 0.28 eV), whose searches probably found different products. The other 2 weren't compared. RPBE has no dispersion term, so can put a state that dispersion binds, as it does a large adsorbed molecule, far too high. The methods' agreement is therefore also counted without it. A value “on a cluster” is a hybrid's on the slab, corrected to the named method on a cluster that is cut from it, and so isn't independent of that hybrid's."], "members": [{"member": "(CH₃)₃", "r²SCAN+rVV10": -0.52, "HSE06-D3(BJ)": -0.51, "rev-vdW-DF2": -0.49, "RPBE": -0.16}, {"member": "F(CH₃)₂", "r²SCAN+rVV10": -0.47, "HSE06-D3(BJ)": -0.48, "rev-vdW-DF2": -0.46, "RPBE": -0.22}, {"member": "F₂(CH₃)", "r²SCAN+rVV10": -0.46, "CCSD(T) on a cluster": -0.45, "HSE06-D3(BJ)": -0.46, "rev-vdW-DF2": -0.44, "RPBE": -0.09, "ωB97M-V on a cluster": -0.45}, {"member": "F₃", "r²SCAN+rVV10": -0.44, "CCSD(T) on a cluster": -0.45, "HSE06-D3(BJ)": -0.47, "rev-vdW-DF2": -0.43, "RPBE": -0.16, "ωB97M-V on a cluster": -0.45}], "agreement": {"margin": 0.03, "all methods but RPBE and CCSD(T) on a cluster and ωB97M-V on a cluster": {"on_each_member's_sign": {"agree": 4, "disagree": 0}, "on_each_pair's_order": {"agree": 2, "disagree": 0, "too_close_to_tell": 4}}, "all methods": {"on_each_member's_sign": {"agree": 4, "disagree": 0}, "on_each_pair's_order": {"agree": 1, "disagree": 1, "too_close_to_tell": 4}}, "HSE06-D3(BJ) against r²SCAN+rVV10": {"on_each_member's_sign": {"agree": 4, "disagree": 0}, "on_each_pair's_order": {"agree": 2, "disagree": 0, "too_close_to_tell": 4}, "mean_difference": -0.0075, "mean_absolute_difference_as_percent_of_the_mean_size": 2.6, "mean_absolute_difference_in_changes_between_members_as_percent_of_their_mean_size": 52.0}, "rev-vdW-DF2 against r²SCAN+rVV10": {"on_each_member's_sign": {"agree": 4, "disagree": 0}, "on_each_pair's_order": {"agree": 2, "disagree": 0, "too_close_to_tell": 4}, "mean_difference": 0.0175, "mean_absolute_difference_as_percent_of_the_mean_size": 3.7, "mean_absolute_difference_in_changes_between_members_as_percent_of_their_mean_size": 28.0}, "RPBE against r²SCAN+rVV10": {"on_each_member's_sign": {"agree": 4, "disagree": 0}, "on_each_pair's_order": {"agree": 1, "disagree": 1, "too_close_to_tell": 4}, "mean_difference": 0.315, "mean_absolute_difference_as_percent_of_the_mean_size": 66.7, "mean_absolute_difference_in_changes_between_members_as_percent_of_their_mean_size": 176.0}, "CCSD(T) on a cluster against r²SCAN+rVV10": {"on_each_member's_sign": {"agree": 2, "disagree": 0}, "on_each_pair's_order": {"agree": 0, "disagree": 0, "too_close_to_tell": 1}, "mean_difference": 0.0, "mean_absolute_difference_as_percent_of_the_mean_size": 2.2, "mean_absolute_difference_in_changes_between_members_as_percent_of_their_mean_size": null}, "ωB97M-V on a cluster against r²SCAN+rVV10": {"on_each_member's_sign": {"agree": 2, "disagree": 0}, "on_each_pair's_order": {"agree": 0, "disagree": 0, "too_close_to_tell": 1}, "mean_difference": 0.0, "mean_absolute_difference_as_percent_of_the_mean_size": 2.2, "mean_absolute_difference_in_changes_between_members_as_percent_of_their_mean_size": null}}}, {"quantity": "the reaction energy, in eV", "methods_and_checks": ["Plane-wave PAW DFT on slabs in VASP 6.6.1, with no zero-point terms. A learned potential proposed the structures, r²SCAN+rVV10 converged them, and any other method is a single point on those. Where 17 saddles from the same search were set against experiments, mostly for small molecules on silicon and metals, r²SCAN+rVV10's energy from the gas was off by 0.38 eV on average (70% of their mean size), and too low in 16. Against seven measured activation energies of eliminations from silanes, halodisilanes and germanes in the gas, r²SCAN+rVV10 with zero-point terms was off by 0.18 eV on average (8%), and missed our mark on the changes between like reactions (0.28 eV off, or about 100% of their mean size). On those molecules ωB97M-V (7%) and CCSD(T) (5%) met our marks. The highest step of one atom's removal didn't predict the measured activation energies of eight whole etches of Si and SiO₂, and missed our mark. Three of those, all by halogens or their atoms, had a stage for which no path to a stable product was found, and the other five were off by 0.8 eV on average (about 80%). These checks, and any counts of repeated searches, are from calculations in our DFT code, another code. The quickest 26 of 28 steps that were searched afresh in both codes had the same sort of outcome, though in one a search found only a part of the path. Their r²SCAN+rVV10 barriers and other energies differed by a mean 0.018 eV (under 2%), and by at most 0.05 eV but for two reaction energies (0.13 and 0.28 eV), whose searches probably found different products. The other 2 weren't compared. RPBE has no dispersion term, so can put a state that dispersion binds, as it does a large adsorbed molecule, far too high. The methods' agreement is therefore also counted without it. A value “on a cluster” is a hybrid's on the slab, corrected to the named method on a cluster that is cut from it, and so isn't independent of that hybrid's."], "members": [{"member": "(CH₃)₃", "note": "It's to the lowest product found. The path's own is -0.91 eV in r²SCAN+rVV10.", "r²SCAN+rVV10": -0.97, "HSE06-D3(BJ)": -0.84, "rev-vdW-DF2": -0.91, "RPBE": -1.36}, {"member": "F(CH₃)₂", "r²SCAN+rVV10": -0.66, "CCSD(T) on a cluster": -0.57, "HSE06-D3(BJ)": -0.58, "rev-vdW-DF2": -0.65, "RPBE": -1.11, "ωB97M-V on a cluster": -0.58}, {"member": "F₂(CH₃)", "r²SCAN+rVV10": -0.63, "CCSD(T) on a cluster": -0.54, "HSE06-D3(BJ)": -0.53, "rev-vdW-DF2": -0.6, "RPBE": -0.99, "ωB97M-V on a cluster": -0.54}, {"member": "F₃", "r²SCAN+rVV10": -0.52, "CCSD(T) on a cluster": -0.48, "HSE06-D3(BJ)": -0.45, "rev-vdW-DF2": -0.51, "RPBE": -0.79, "ωB97M-V on a cluster": -0.47}], "agreement": {"margin": 0.03, "all methods but RPBE and CCSD(T) on a cluster and ωB97M-V on a cluster": {"on_each_member's_sign": {"agree": 4, "disagree": 0}, "on_each_pair's_order": {"agree": 5, "disagree": 0, "too_close_to_tell": 1}}, "all methods": {"on_each_member's_sign": {"agree": 4, "disagree": 0}, "on_each_pair's_order": {"agree": 5, "disagree": 0, "too_close_to_tell": 1}}, "HSE06-D3(BJ) against r²SCAN+rVV10": {"on_each_member's_sign": {"agree": 4, "disagree": 0}, "on_each_pair's_order": {"agree": 5, "disagree": 0, "too_close_to_tell": 1}, "mean_difference": 0.095, "mean_absolute_difference_as_percent_of_the_mean_size": 13.7, "mean_absolute_difference_in_changes_between_members_as_percent_of_their_mean_size": 14.5}, "rev-vdW-DF2 against r²SCAN+rVV10": {"on_each_member's_sign": {"agree": 4, "disagree": 0}, "on_each_pair's_order": {"agree": 5, "disagree": 0, "too_close_to_tell": 1}, "mean_difference": 0.0275, "mean_absolute_difference_as_percent_of_the_mean_size": 4.0, "mean_absolute_difference_in_changes_between_members_as_percent_of_their_mean_size": 12.3}, "RPBE against r²SCAN+rVV10": {"on_each_member's_sign": {"agree": 4, "disagree": 0}, "on_each_pair's_order": {"agree": 5, "disagree": 0, "too_close_to_tell": 1}, "mean_difference": -0.368, "mean_absolute_difference_as_percent_of_the_mean_size": 52.9, "mean_absolute_difference_in_changes_between_members_as_percent_of_their_mean_size": 41.3}, "CCSD(T) on a cluster against r²SCAN+rVV10": {"on_each_member's_sign": {"agree": 3, "disagree": 0}, "on_each_pair's_order": {"agree": 2, "disagree": 0, "too_close_to_tell": 1}, "mean_difference": 0.0733, "mean_absolute_difference_as_percent_of_the_mean_size": 12.2, "mean_absolute_difference_in_changes_between_members_as_percent_of_their_mean_size": 35.7}, "ωB97M-V on a cluster against r²SCAN+rVV10": {"on_each_member's_sign": {"agree": 3, "disagree": 0}, "on_each_pair's_order": {"agree": 2, "disagree": 0, "too_close_to_tell": 1}, "mean_difference": 0.0733, "mean_absolute_difference_as_percent_of_the_mean_size": 12.2, "mean_absolute_difference_in_changes_between_members_as_percent_of_their_mean_size": 28.6}}}]}